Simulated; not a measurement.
{"material": "amorphous WO₃", "defect": "Mo in place of W", "method": "These results are calculated by density functional theory, in the hybrid HSE06 unless a key names another functional. The film is modelled by 6 periodic cells, with no surface, which were chosen from 7 for a low energy and a wide gap. First the learned potential PET-MAD-S 1.6 quenched them from the melt at about 70 K/ps, with springs to keep hot anions from pairing. r²SCAN then aged each by keeping whichever of over 100 local disturbances lowered it, and r²SCAN+rVV10 relaxed it to zero stress. Plain r²SCAN then relaxed its atoms once more. Each site is a random W atom of a cell. The film only relaxes about the defect, and isn't melted or annealed with it, so an impurity that was there during growth may be bonded otherwise. Our plane-wave PAW DFT code relaxed each charge at fixed volume and spin, first in r²SCAN (500 eV) from distorted starts and from the neighbouring charges' structures, and then in HSE06 (450 eV) from the best of those, at Γ. Spin–orbit coupling and zero-point motion are left out. Charged cells have Kumagai and Oba's correction, and vertical levels that of Gake et al., both in our own code, with the film's dielectric constants from perturbation theory in r²SCAN, at Γ in one to three of its cells. A carrier that is trapped away from the defect gets a point charge of its own, even in a neutral cell. Where such a neutral has one pair and no spin, the defect's point charge is shifted by the dipole of the ions' moves. With a distant carrier the correction is rough, and can be off by more than the error stated below.", "known_error": "In our tests, mostly on vacancies, H and main-group guests in oxides and nitrides, a site's thermodynamic level in HSE06 moved by 0.05 eV in VASP at the same structures (root mean square), by 0.2 in a cell four times as large, and by 0.2 with 60% more starts, which moved a mean of six sites by 0.1. Most hardly moved, and a few by 1 eV or more. Those starts moved HSE06's vertical levels by 0.4 eV, and formation energies in both HSE06 and r²SCAN by 0.2, apart from two sites in Si₃N₄. Where we compared them, HSE06's gaps of such cells lay from about 1.5 eV under measured ones (SiO₂ and AlN) to about 1 over (Nb₂O₅), so whether a level near an edge is in a real film's gap isn't settled.", "check_against_measurements": "In HSE06, eleven vertical levels in amorphous oxides were 0.9 eV from measured absorption, photoemission and detrapping energies (root mean square), which misses our bar of 0.6, though an absorption also has the attraction that these leave out. The error in a change was 1.2 eV, against 2.1 for predicting none. HSE06's thermodynamic levels in two silicate glasses failed against redox potentials in melts: under 80% of pairs were in order, and changes were worse than predicting none. A melt compensates each charge and these cells don't, and the errors follow the defect's charge, by about 1 eV for each unit.", "definitions": "A level is the Fermi level at which two relaxed charges are equal in energy, whatever barrier lies between them. A vertical level keeps the atoms of its first charge, and has no attraction between electron and hole. Each method's edges are its own highest filled and lowest empty levels of the same cell with nothing added. They can be tail states, and they and the film's own traps can lie on the miscoordinated atoms that a fast quench leaves. U is the level at which a charge gains an electron less that at which it loses one. It is given only at sites where every carrier is on or beside the defect, and the spin on the Mo changes in both steps with no bond between anions made or broken, so its mean needn't be the difference of the mean levels. A carrier counts as spread if under about half of it lies in a sphere of 15 atoms' volume. So small a cell can't hold a shallow, hydrogen-like state. A state with no unpaired electron is spin-restricted. Each method has its own state of each charge, which is the lowest that it found before any correction, except that one with a spread carrier has to be 0.7 eV lower to count, and one with a carrier trapped elsewhere 0.5 eV. Charges that weren't tried can be lower, as the film itself can trap further carriers. A bond is any contact within 0.45 Å of the covalent radii's sum that no third atom bridges at over 80°. But two cations, or two anions, that have two N or O neighbours in common count as bonded only if they share a filled orbital near the gap. Formation energies have the Fermi level at the method's own valence edge, and exchange atoms with bcc Mo and bcc W. They leave out what the glass itself gained, where undoing the defect shows a gain. If the Mo held all the change, its formal valence would be the charge plus 6.", "charges_tried": ["+1", "0", "−1", "−2", "−3"], "sites": 6, "levels": [{"charges": "+1/0", "above_valence_edge_in_hse06_ev": {"mean": 0.88, "standard_deviation": 0.23, "sites": 6}, "below_conduction_edge_in_hse06_ev": {"mean": 2.89, "standard_deviation": 0.3, "sites": 6}, "above_valence_edge_by_site_in_hse06_ev": [0.47, 1.12, 0.96, 0.84, 1.04, 0.84], "above_valence_edge_where_all_carriers_are_on_or_beside_the_defect_in_hse06_ev": {"mean": 0.88, "standard_deviation": 0.26, "sites": 5}, "above_valence_edge_in_r2scan_ev": {"mean": 0.08, "standard_deviation": 0.27, "sites": 6}, "notes_on_hse06": ["At 5 of the 6 sites the spin changes on the atoms beside the Mo, and hardly on the Mo itself.", "At 1 of the 6 sites a carrier lies mainly on the film's atoms beyond the defect's first neighbours at charge +1, in a trap that the film has anyway or that the defect made."]}, {"charges": "0/−1", "above_valence_edge_in_hse06_ev": {"mean": 3.26, "standard_deviation": 0.3, "sites": 6}, "below_conduction_edge_in_hse06_ev": {"mean": 0.51, "standard_deviation": 0.23, "sites": 6}, "above_valence_edge_by_site_in_hse06_ev": [3.52, 3.36, 2.93, 3.65, 3.15, 2.93], "above_valence_edge_where_all_carriers_are_on_or_beside_the_defect_in_hse06_ev": {"mean": 3.22, "standard_deviation": 0.35, "sites": 4}, "above_valence_edge_in_r2scan_ev": {"mean": 2.54, "standard_deviation": 0.28, "sites": 6}, "notes_on_hse06": ["At 2 of the 6 sites a carrier lies mainly on the film's atoms beyond the defect's first neighbours at charge −1, in a trap that the film has anyway or that the defect made."]}, {"charges": "−1/−2", "above_valence_edge_in_hse06_ev": {"mean": 3.58, "standard_deviation": 0.21, "sites": 6}, "below_conduction_edge_in_hse06_ev": {"mean": 0.19, "standard_deviation": 0.12, "sites": 6}, "above_valence_edge_by_site_in_hse06_ev": [3.74, 3.9, 3.51, 3.57, 3.29, 3.47], "above_valence_edge_where_all_carriers_are_on_or_beside_the_defect_in_hse06_ev": {"mean": 3.7, "standard_deviation": 0.28, "sites": 2}, "above_valence_edge_in_r2scan_ev": {"mean": 2.76, "standard_deviation": 0.2, "sites": 6}, "notes_on_hse06": ["At 2 of the 6 sites a carrier lies mainly on the film's atoms beyond the defect's first neighbours at charge −1 and −2, in a trap that the film has anyway or that the defect made.", "At 2 of the 6 sites a carrier lies mainly on the film's atoms beyond the defect's first neighbours at charge −2, in a trap that the film has anyway or that the defect made."]}, {"charges": "−2/−3", "above_valence_edge_in_hse06_ev": {"mean": 3.63, "standard_deviation": 0.26, "sites": 6}, "below_conduction_edge_in_hse06_ev": {"mean": 0.14, "standard_deviation": 0.24, "sites": 6}, "above_valence_edge_by_site_in_hse06_ev": [4.02, 3.45, 3.27, 3.71, 3.59, 3.73], "above_valence_edge_in_r2scan_ev": null, "notes_on_hse06": ["At 4 of the 6 sites a carrier lies mainly on the film's atoms beyond the defect's first neighbours at charge −2 and −3, in a trap that the film has anyway or that the defect made.", "At 2 of the 6 sites it lies above the conduction edge, so charge −3 is at best metastable.", "At 2 of the 6 sites a carrier lies mainly on the film's atoms beyond the defect's first neighbours at charge −3, in a trap that the film has anyway or that the defect made."]}, {"charges": "0/−2", "above_valence_edge_in_hse06_ev": {"mean": 3.42, "standard_deviation": 0.23, "sites": 6}, "below_conduction_edge_in_hse06_ev": {"mean": 0.35, "standard_deviation": 0.12, "sites": 6}, "above_valence_edge_by_site_in_hse06_ev": [3.63, 3.63, 3.22, 3.61, 3.22, 3.2], "above_valence_edge_where_all_carriers_are_on_or_beside_the_defect_in_hse06_ev": {"mean": 3.42, "standard_deviation": 0.29, "sites": 2}, "above_valence_edge_in_r2scan_ev": {"mean": 2.65, "standard_deviation": 0.2, "sites": 6}, "notes_on_hse06": ["At 4 of the 6 sites a carrier lies mainly on the film's atoms beyond the defect's first neighbours at charge −2, in a trap that the film has anyway or that the defect made."]}, {"charges": "−1/−3", "above_valence_edge_in_hse06_ev": {"mean": 3.6, "standard_deviation": 0.18, "sites": 6}, "below_conduction_edge_in_hse06_ev": {"mean": 0.16, "standard_deviation": 0.1, "sites": 6}, "above_valence_edge_by_site_in_hse06_ev": [3.88, 3.67, 3.39, 3.64, 3.44, 3.6], "above_valence_edge_in_r2scan_ev": null, "notes_on_hse06": ["At 4 of the 6 sites a carrier lies mainly on the film's atoms beyond the defect's first neighbours at charge −3, in a trap that the film has anyway or that the defect made.", "At 2 of the 6 sites a carrier lies mainly on the film's atoms beyond the defect's first neighbours at charge −1 and −3, in a trap that the film has anyway or that the defect made.", "At 1 of the 6 sites it lies above the conduction edge, so charge −3 is at best metastable."]}], "vertical_levels": [{"from_charge": "+1", "to_charge": "0", "above_valence_edge_in_hse06_ev": {"mean": 2.72, "standard_deviation": 0.36, "sites": 5}, "below_conduction_edge_in_hse06_ev": {"mean": 1.05, "standard_deviation": 0.42, "sites": 5}, "above_valence_edge_by_site_in_hse06_ev": [2.08, 2.93, 2.87, 2.92, 2.8, null], "notes_on_hse06": ["At 1 of the 6 sites there is no value, as a carrier lay away from the defect, the orbital nearest the gap wasn't the defect's, the changed state wasn't found on it, or a calculation failed. Any mean leaves such sites out."]}, {"from_charge": "−1", "to_charge": "0", "above_valence_edge_in_hse06_ev": {"mean": 1.99, "standard_deviation": 0.24, "sites": 4}, "below_conduction_edge_in_hse06_ev": {"mean": 1.8, "standard_deviation": 0.15, "sites": 4}, "above_valence_edge_by_site_in_hse06_ev": [null, 2.32, 1.84, 1.99, null, 1.79], "notes_on_hse06": ["At 2 of the 6 sites there is no value, as a carrier lay away from the defect, the orbital nearest the gap wasn't the defect's, the changed state wasn't found on it, or a calculation failed. Any mean leaves such sites out."]}, {"from_charge": "−2", "to_charge": "−1", "above_valence_edge_in_hse06_ev": {"mean": 3.26, "standard_deviation": 0.25, "sites": 2}, "below_conduction_edge_in_hse06_ev": {"mean": 0.51, "standard_deviation": 0.01, "sites": 2}, "above_valence_edge_by_site_in_hse06_ev": [null, 3.43, 3.08, null, null, null], "notes_on_hse06": ["At 4 of the 6 sites there is no value, as a carrier lay away from the defect, the orbital nearest the gap wasn't the defect's, the changed state wasn't found on it, or a calculation failed. Any mean leaves such sites out."]}], "u_by_charge_in_hse06_ev": {"−1": {"mean": 0.55, "standard_deviation": 0.03, "sites": 2}}, "states_in_hse06": [{"charge": "+1", "sites_by_where_its_carriers_lie": {"on or beside the defect": 5, "some trapped elsewhere in the film": 1}, "sites_where_it_is_the_lowest_of_the_charges_tried_somewhere_in_the_gap": 6, "sites_by_unpaired_electrons": {"1": 6}, "sites_by_element_with_most_spin": {"O": 6}, "the_guests_spin_and_bonds_are_of": "the 5 of these sites with no carrier elsewhere", "spin_on_the_added_Mo_where_the_state_has_unpaired_electrons": {"mean": -0.05, "standard_deviation": 0.05, "sites": 5}, "bonds_of_the_added_Mo": {"O": {"mean_number": 5.8, "mean_length_angstrom": 1.93}}, "formation_energy_in_r2scan_ev": {"mean": 0.71, "standard_deviation": 0.27, "sites": 6}}, {"charge": "0", "sites_where_it_is_the_lowest_of_the_charges_tried_somewhere_in_the_gap": 6, "sites_by_unpaired_electrons": {"0": 6}, "bonds_of_the_added_Mo": {"O": {"mean_number": 5.3, "mean_length_angstrom": 1.9}}, "formation_energy_in_r2scan_ev": {"mean": 0.79, "standard_deviation": 0.09, "sites": 6}}, {"charge": "−1", "sites_by_where_its_carriers_lie": {"on or beside the defect": 4, "some trapped elsewhere in the film": 2}, "sites_where_it_is_the_lowest_of_the_charges_tried_somewhere_in_the_gap": 5, "sites_by_unpaired_electrons": {"1": 6}, "sites_by_element_with_most_spin": {"Mo": 4, "W": 2}, "the_guests_spin_and_bonds_are_of": "the 4 of these sites with no carrier elsewhere", "spin_on_the_added_Mo_where_the_state_has_unpaired_electrons": {"mean": 0.73, "standard_deviation": 0.06, "sites": 4}, "bonds_of_the_added_Mo": {"O": {"mean_number": 5.5, "mean_length_angstrom": 1.94}}, "formation_energy_in_r2scan_ev": {"mean": 3.33, "standard_deviation": 0.24, "sites": 6}}, {"charge": "−2", "sites_by_where_its_carriers_lie": {"some trapped elsewhere in the film": 4, "on or beside the defect": 2}, "sites_where_it_is_the_lowest_of_the_charges_tried_somewhere_in_the_gap": 4, "sites_by_unpaired_electrons": {"2": 4, "0": 2}, "sites_by_element_with_most_spin": {"W": 2, "Mo": 2}, "the_guests_spin_and_bonds_are_of": "the 2 of these sites with no carrier elsewhere", "bonds_of_the_added_Mo": {"O": {"mean_number": 5.5, "mean_length_angstrom": 1.91}}, "formation_energy_in_r2scan_ev": {"mean": 6.09, "standard_deviation": 0.36, "sites": 6}}, {"charge": "−3", "sites_by_where_its_carriers_lie": {"some trapped elsewhere in the film": 6}, "sites_where_it_is_the_lowest_of_the_charges_tried_somewhere_in_the_gap": 4, "sites_by_unpaired_electrons": {"3": 3, "1": 3}, "sites_by_element_with_most_spin": {"Mo": 5, "W": 1}, "spin_on_the_added_Mo_where_the_state_has_unpaired_electrons": {"mean": 0.45, "standard_deviation": 0.72, "sites": 6}, "bonds_of_the_added_Mo": {"O": {"mean_number": 5.7, "mean_length_angstrom": 1.96}}, "formation_energy_in_r2scan_ev": null}], "film": {"cells": 6, "atoms_in_a_cell": {"O": 81, "W": 27}, "atoms_of_all_its_cells_by_number_of_bonds_in_r2scan": {"O": {"1": 110, "2": 355, "3": 20, "4": 1}, "W": {"4": 9, "5": 70, "6": 83}}, "density_in_r2scan_rvv10_g_per_cm3": 5.28, "static_dielectric_constant_in_r2scan": 15.91, "electronic_dielectric_constant_in_r2scan": 3.56, "gap_in_hse06_ev": 3.77, "gap_in_r2scan_ev": 2.71, "cells_found_to_trap_one_hole_stably_with_nothing_added_in_hse06": "6 of 6", "level_of_that_hole_above_valence_edge_in_hse06_ev": {"mean": 0.99, "standard_deviation": 0.1, "sites": 6}, "cells_found_to_trap_one_electron_stably_with_nothing_added_in_hse06": "6 of 6", "level_of_that_electron_above_valence_edge_in_hse06_ev": {"mean": 3.38, "standard_deviation": 0.18, "sites": 6}}, "run_times": ["a batch of r²SCAN relaxations in our DFT code, 120 runs (108 atoms): 14 to 1,068 s each on 16 vCPUs (AMD EPYC, Intel Xeon).", "a batch of HSE06 relaxations in our DFT code, 56 runs (108 atoms): 43 to 2,185 s each on 16 vCPUs (AMD EPYC).", "a batch of HSE06 single points in our DFT code, 6 runs (108 atoms): 46 to 227 s each on 16 vCPUs (AMD EPYC).", "a further HSE06 relaxation in our DFT code, 3 runs (108 atoms): 247 to 835 s each on 16 vCPUs (Intel Xeon).", "a further r²SCAN relaxation in our DFT code, 2 runs (108 atoms): 57 to 67 s each on 16 vCPUs (Intel Xeon)."]}